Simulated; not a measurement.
{"material": "amorphous SiO₂/largely crystalline HfO₂ with an oxide layer of 75% In and 25% Mg", "family": "dipole layers between amorphous silica and largely crystalline hafnia", "design": {"dopant": "Mg", "codopant": "In", "share": 75}, "added_cations_1e14_per_cm2": {"In": 5.44, "Mg": 1.81}, "method": "Learned potentials made this structure. NEP89 quenched the two films, and PET-MAD relaxed them, and then, with every mass set to 25 u, melted the middle of the stack at 5000 K, held it at 3200 K for 4.5 ps, cooled it to 1400 K in 9 ps and then to 100 K, and relaxed it. r²SCAN at 500 eV (PAW, Γ point, dipole correction) then relaxed it for up to 12 steps, towards 0.12 eV/Å. Atoms tagged 0 stayed where the potentials put them, and those tagged 2 moved as one body. The undoped stacks' and crystalline oxides' values were calculated beforehand in the DFT code, with the same PAW files. A threshold shift is the vacuum step of a blank, which is the same stack with a layer of HfO₂, less this stack's.", "check_against_measurements": "This method missed its check: for six elements, differences between mean shifts were 0.32 V off, where 0.25 was allowed and predicting no change gives 0.44. That supports a large change's direction, and not its size. The other quantities are unchecked. No measured shift was compared for In.", "limits": "There is no silicon channel, gate metal or fixed charge, and the layer was put at the interface by hand. The potentials have no explicit long-range electrostatics. PET-MAD's energies favour large dipoles more than r²SCAN's do, so it probably exaggerates differences between layers. The slab's free faces can set its gap. The melt's height is fixed by an assumed volume for each oxide, which the added thickness mostly repeats.", "note": "This is one small glass. Its step scatters from glass to glass by 0.6 to 1.2 V, depending on the layer, so only the mean of many is a prediction. A state's shares are as the DFT code divides it among the atoms, and another division would give other shares.", "zero_of_the_shifts": "The blank only adds HfO₂ to HfO₂, which should shift nothing, yet its vacuum step lies 0.26 ± 0.05 V from that of the stack with no layer, for an unknown cause. So the zero of these shifts is unsure by about that much, and those from the blank were mostly more negative than the measured ones.", "threshold_shift_of_all_cells_V": {"mean": -0.276, "standard_error": 0.065, "cells": 128, "mean_from_the_stack_with_no_layer": -0.012}, "r2SCAN": {"vacuum_step_hafnia_less_silica_eV": -1.594, "slab_gap_eV": 2.87, "highest_filled_state_shares": {"O": 0.95, "Si": 0.01, "Hf": 0.0, "In": 0.05, "Mg": 0.0}, "lowest_empty_state_shares": {"O": 0.54, "Si": 0.05, "Hf": 0.01, "In": 0.39, "Mg": 0.01}, "threshold_shift_V": -0.086, "largest_force_left_eV_per_angstrom": 0.067, "dopants": {"In": {"effective_coordination_number": 4.15, "oxygen_bond_angstrom": 2.104, "share_of_its_oxygens_on_Si": 0.64, "share_of_its_oxygens_on_Hf": 0.36}, "Mg": {"effective_coordination_number": 4.37, "oxygen_bond_angstrom": 1.994, "share_of_its_oxygens_on_Si": 0.56, "share_of_its_oxygens_on_Hf": 0.67}}, "Si_O_Si_bridges": 39, "oxygens_on_one_Si": 18, "O_O_bonds": 0}, "structure_from_the_learned_potentials": {"cell_angstrom": [10.5, 10.5, 29.0], "elements": "O O Si O O Si O Si Si O O O Si O O O O O O O O O O Si O O O O O Si Si O Si Si O O O O Si O O O O Si Si O Si Si Si O O Si Si O Si O O O Si O O O Si O Si O O Si O O O Si O O Hf O O O Hf O Hf O O O O O O Hf O O Hf O O O O O Hf O Hf O Hf O Hf O Hf Hf O Hf Hf Hf O Hf O O Hf O O Hf O Hf O Hf O O O O O O O O Hf Hf O Hf O O O O Hf O Hf O O O O In Mg In O O O O Mg O O In In O In In O O O", "tags": "1011100100000111101111000110011001011110001000101000001011010010000110101212212112111221121111211222112222122221212121221122122111121112222112121111111111111111111", "positions_angstrom": [[4.848, 4.274, 12.842], [4.267, 9.809, 8.846], [2.206, 3.462, 15.49], [8.684, 5.266, 16.948], [2.486, 4.267, 14.088], [1.011, 0.326, 6.799], [6.202, 9.382, 6.926], [8.543, 10.302, 12.509], [4.406, 6.244, 7.268], [1.91, 1.123, 5.697], [3.037, 5.492, 7.658], [6.726, 3.792, 5.238], [10.164, 8.204, 6.686], [1.033, 6.477, 10.154], [9.796, 9.473, 13.077], [8.497, 2.393, 17.985], [0.402, 2.306, 10.634], [7.624, 4.59, 7.656], [2.112, 9.242, 10.468], [7.017, 7.874, 14.058], [2.83, 5.586, 11.81], [2.766, 1.27, 9.95], [8.337, 10.475, 7.916], [10.288, 6.881, 9.228], [7.386, 8.302, 8.965], [2.015, 3.856, 9.419], [7.656, 9.224, 11.538], [5.408, 3.419, 7.52], [9.9, 5.67, 8.222], [6.369, 7.275, 15.425], [1.294, 6.087, 11.703], [10.489, 1.35, 7.504], [3.357, 1.663, 6.224], [1.985, 2.58, 10.434], [8.288, 2.269, 6.585], [2.707, 2.977, 11.82], [6.965, 3.123, 15.6], [2.804, 6.983, 16.2], [7.692, 7.932, 10.488], [9.252, 4.658, 5.734], [2.946, 2.609, 7.505], [0.332, 9.541, 6.073], [8.626, 5.69, 13.331], [2.288, 4.052, 7.834], [7.985, 3.82, 6.266], [8.599, 2.178, 9.22], [9.3, 2.291, 10.683], [4.647, 9.438, 7.305], [2.766, 10.243, 9.405], [0.233, 6.815, 6.051], [1.908, 10.267, 8.023], [6.268, 4.406, 8.509], [8.918, 1.454, 7.823], [4.84, 5.424, 5.902], [3.239, 4.241, 12.669], [10.433, 8.205, 8.3], [4.955, 8.114, 15.827], [6.393, 3.938, 10.017], [7.622, 9.087, 7.58], [9.103, 7.134, 10.399], [4.16, 0.255, 6.452], [5.475, 5.844, 8.476], [9.439, 4.348, 12.799], [4.175, 7.852, 7.058], [10.364, 5.351, 6.69], [8.543, 8.26, 6.527], [1.026, 4.237, 6.832], [3.434, 7.931, 15.075], [6.177, 5.661, 15.321], [4.233, 2.712, 5.308], [8.949, 0.956, 11.486], [5.255, 3.833, 5.923], [8.116, 4.314, 19.517], [6.704, 0.707, 23.702], [6.992, 2.459, 19.607], [6.707, 4.206, 23.711], [1.453, 0.704, 23.702], [5.609, 9.499, 18.258], [2.748, 9.447, 23.333], [9.884, 0.706, 16.16], [6.659, 5.771, 19.671], [9.474, 2.454, 21.942], [5.553, 0.874, 20.142], [0.549, 2.385, 18.215], [5.635, 2.441, 17.99], [9.146, 7.706, 23.754], [6.752, 5.953, 21.75], [5.499, 4.058, 16.618], [10.135, 7.395, 15.719], [6.749, 9.456, 21.744], [1.609, 6.043, 19.644], [7.319, 7.639, 16.644], [2.797, 7.724, 19.115], [8.741, 9.315, 18.152], [6.753, 2.463, 21.748], [2.725, 4.375, 19.322], [9.71, 4.06, 18.213], [1.501, 5.95, 21.75], [2.751, 2.45, 23.336], [6.705, 7.708, 23.703], [7.17, 9.22, 19.562], [5.659, 4.078, 20.2], [8.0, 9.453, 23.328], [4.221, 9.449, 21.942], [0.087, 0.704, 22.228], [8.001, 2.452, 23.332], [3.314, 0.214, 16.907], [8.001, 5.953, 23.335], [2.75, 5.948, 23.337], [0.086, 7.703, 22.229], [3.894, 7.7, 23.76], [4.55, 0.741, 18.358], [3.899, 4.199, 23.762], [8.021, 0.622, 19.704], [5.335, 7.701, 22.232], [0.464, 7.825, 20.149], [4.223, 5.951, 21.949], [9.626, 0.676, 18.302], [1.453, 7.7, 23.705], [0.09, 4.204, 22.232], [1.844, 1.909, 15.212], [1.596, 9.458, 19.633], [9.145, 0.701, 23.753], [9.472, 9.454, 21.936], [1.038, 4.25, 16.265], [3.893, 0.695, 23.755], [1.503, 2.46, 21.749], [2.373, 9.202, 14.774], [0.293, 4.233, 20.081], [0.274, 0.543, 20.1], [1.562, 0.157, 16.023], [5.34, 4.203, 22.236], [3.905, 7.543, 13.571], [1.82, 2.66, 19.688], [2.871, 0.843, 19.508], [4.226, 2.453, 21.948], [1.499, 9.451, 21.746], [9.149, 4.202, 23.756], [5.335, 0.701, 22.23], [0.875, 9.883, 17.819], [9.061, 7.339, 17.506], [1.456, 4.203, 23.71], [7.62, 0.399, 13.684], [9.473, 5.953, 21.946], [0.366, 4.868, 12.246], [4.548, 7.609, 18.023], [8.037, 4.754, 15.143], [2.548, 8.942, 12.433], [5.625, 7.618, 20.067], [9.321, 3.413, 14.113], [1.034, 7.352, 12.702], [8.747, 3.602, 11.512], [1.08, 6.155, 16.266], [0.29, 6.095, 18.132], [8.057, 7.257, 19.34], [9.593, 7.576, 13.754], [5.997, 5.167, 11.519], [4.3, 9.998, 12.252], [8.43, 1.712, 15.083], [5.705, 8.742, 12.753], [5.482, 5.687, 17.958], [6.47, 7.114, 11.226], [3.683, 3.561, 16.229]]}, "structure_after_r2SCAN": {"cell_angstrom": [10.5, 10.5, 29.0], "elements": "O O Si O O Si O Si Si O O O Si O O O O O O O O O O Si O O O O O Si Si O Si Si O O O O Si O O O O Si Si O Si Si Si O O Si Si O Si O O O Si O O O Si O Si O O Si O O O Si O O Hf O O O Hf O Hf O O O O O O Hf O O Hf O O O O O Hf O Hf O Hf O Hf O Hf Hf O Hf Hf Hf O Hf O O Hf O O Hf O Hf O Hf O O O O O O O O Hf Hf O Hf O O O O Hf O Hf O O O O In Mg In O O O O Mg O O In In O In In O O O", "tags": "1011100100000111101111000110011001011110001000101000001011010010000110101212212112111221121111211222112222122221212121221122122111121112222112121111111111111111111", "positions_angstrom": [[4.953, 4.175, 12.819], [4.267, 9.809, 8.846], [2.453, 3.302, 15.33], [9.07, 5.104, 16.786], [2.588, 4.286, 14.019], [1.011, 0.326, 6.799], [6.202, 9.382, 6.926], [8.69, 10.237, 12.47], [4.406, 6.244, 7.268], [1.91, 1.123, 5.697], [3.037, 5.492, 7.658], [6.726, 3.792, 5.238], [10.164, 8.204, 6.686], [1.099, 6.486, 10.069], [9.99, 9.386, 12.868], [8.98, 2.184, 17.611], [0.439, 2.246, 10.619], [7.624, 4.59, 7.656], [2.142, 9.241, 10.464], [7.313, 7.805, 13.951], [2.977, 5.522, 11.678], [2.807, 1.266, 9.926], [8.337, 10.475, 7.916], [10.288, 6.881, 9.228], [7.386, 8.302, 8.965], [2.013, 3.845, 9.417], [7.74, 9.198, 11.51], [5.408, 3.419, 7.52], [9.9, 5.67, 8.222], [6.694, 7.123, 15.287], [1.442, 6.025, 11.576], [10.489, 1.35, 7.504], [3.357, 1.663, 6.224], [2.014, 2.56, 10.42], [8.288, 2.269, 6.585], [2.756, 2.941, 11.8], [7.249, 3.009, 15.426], [3.11, 6.657, 15.931], [7.732, 7.907, 10.469], [9.252, 4.658, 5.734], [2.946, 2.609, 7.505], [0.332, 9.541, 6.073], [8.817, 5.597, 13.25], [2.288, 4.052, 7.834], [7.985, 3.82, 6.266], [8.599, 2.178, 9.22], [9.336, 2.253, 10.657], [4.647, 9.438, 7.305], [2.778, 10.241, 9.394], [0.233, 6.815, 6.051], [1.908, 10.267, 8.023], [6.268, 4.406, 8.509], [8.918, 1.454, 7.823], [4.84, 5.424, 5.902], [3.359, 4.207, 12.593], [10.433, 8.205, 8.3], [5.253, 7.916, 15.685], [6.411, 3.93, 10.01], [7.622, 9.087, 7.58], [9.146, 7.115, 10.406], [4.16, 0.255, 6.452], [5.475, 5.844, 8.476], [9.629, 4.268, 12.709], [4.175, 7.852, 7.058], [10.364, 5.351, 6.69], [8.543, 8.26, 6.527], [1.026, 4.237, 6.832], [3.746, 7.683, 14.911], [6.461, 5.522, 15.125], [4.233, 2.712, 5.308], [8.964, 0.936, 11.465], [5.255, 3.833, 5.923], [8.63, 4.07, 19.252], [7.241, 0.491, 23.441], [7.488, 2.28, 19.331], [7.244, 3.99, 23.451], [1.99, 0.488, 23.442], [6.086, 9.329, 17.983], [3.285, 9.231, 23.073], [10.34, 0.505, 15.932], [7.219, 5.55, 19.422], [10.011, 2.238, 21.682], [6.098, 0.613, 19.869], [1.063, 2.125, 17.967], [6.053, 2.272, 17.761], [9.682, 7.49, 23.494], [7.289, 5.737, 21.49], [5.769, 3.897, 16.416], [10.446, 7.226, 15.491], [7.286, 9.24, 21.484], [2.085, 5.836, 19.365], [7.651, 7.419, 16.521], [3.285, 7.523, 18.856], [9.159, 9.149, 17.891], [7.29, 2.247, 21.488], [3.217, 4.162, 19.04], [10.255, 3.853, 17.891], [2.038, 5.734, 21.49], [3.288, 2.234, 23.075], [7.242, 7.492, 23.443], [7.635, 9.096, 19.325], [6.184, 3.872, 19.946], [8.537, 9.237, 23.068], [4.758, 9.233, 21.682], [0.624, 0.488, 21.968], [8.538, 2.236, 23.072], [3.747, 0.139, 16.655], [8.538, 5.737, 23.075], [3.286, 5.732, 23.077], [0.623, 7.487, 21.969], [4.431, 7.484, 23.5], [5.029, 0.549, 18.099], [4.436, 3.983, 23.502], [8.557, 0.48, 19.467], [5.872, 7.485, 21.972], [0.973, 7.613, 19.893], [4.76, 5.735, 21.689], [10.123, 0.464, 18.067], [1.99, 7.484, 23.445], [0.627, 3.988, 21.972], [2.183, 1.768, 14.937], [2.102, 9.247, 19.384], [9.682, 0.485, 23.493], [10.009, 9.238, 21.676], [1.236, 3.998, 16.159], [4.43, 0.479, 23.495], [2.04, 2.244, 21.488], [2.704, 8.981, 14.652], [0.801, 4.018, 19.794], [0.79, 0.325, 19.854], [1.977, 0.015, 15.81], [5.877, 3.987, 21.976], [4.224, 7.369, 13.394], [2.326, 2.448, 19.433], [3.384, 0.624, 19.28], [4.763, 2.237, 21.688], [2.036, 9.235, 21.486], [9.686, 3.986, 23.496], [5.872, 0.485, 21.97], [1.338, 9.663, 17.584], [9.481, 7.161, 17.31], [1.993, 3.987, 23.45], [7.866, 0.268, 13.742], [10.01, 5.737, 21.686], [0.516, 4.793, 12.081], [5.089, 7.415, 17.881], [8.324, 4.633, 15.035], [2.752, 8.807, 12.348], [6.128, 7.425, 19.817], [9.618, 3.315, 14.011], [1.228, 7.25, 12.627], [8.808, 3.576, 11.474], [1.369, 5.928, 15.926], [0.725, 5.925, 17.881], [8.553, 7.105, 19.164], [9.745, 7.516, 13.593], [6.208, 5.091, 11.606], [4.462, 9.916, 12.21], [8.78, 1.607, 15.084], [5.901, 8.712, 12.747], [5.937, 5.461, 17.772], [6.56, 7.052, 11.217], [3.922, 3.423, 16.058]]}, "run_times": ["melt and quench of 2 cells with the learned potential PET-MAD, 64 runs (163 atoms): 2,043 to 5,865 s each on 4 vCPUs (AMD EPYC, Intel Xeon).", "r²SCAN relaxation, 128 runs (163 atoms): 87 to 713 s each on 16 vCPUs (AMD EPYC, Intel Xeon).", "HSE06 single point, 4 runs (163 atoms): 634 to 851 s each on 16 vCPUs (AMD EPYC, Intel Xeon)."]}